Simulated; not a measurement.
{"formula": "Y2Co4GaGe3", "space_group": "P-4m2", "property": "plasma frequency and Fermi velocity", "method": {"name": "r²SCAN", "program": "The DFT code and BoltzTraP2 26.3.1", "known_error": "In our tests on 28 metals, its plasma frequencies missed the measured ones by 13% in the median and were mostly too high, most of all in the magnets Fe and FeSn, at 1.7 and 2.6 times the measured."}, "notes": ["BoltzTraP2 interpolated the bands from 1359 irreducible k-points. The sums over the Fermi surface are at 300 K, without spin–orbit coupling, averaged over magnetic domains. The plasma frequency is Drude's, unscreened. All electrons are taken to have one mean free path λ, which isn't calculated. Correlations that make electrons heavier are left out.", "These are the figures of the magnetic order that is given, and can change much with that order.", "The remaining notes are on the crystal's structure and ground state.", "r²SCAN puts the magnetic metals Cr, Fe and Co too low in energy beside many of their compounds, so one that has been made can seem unstable, most of all where that element is among its competing phases.", "r²SCAN can give a metal moments that are too large, or that the real one lacks, and can choose the wrong order."], "caution": "The crystal's structure or ground state is in some doubt; see the notes after the results.", "structure": {"cell": {"a": 4.009, "c": 9.838}, "sites": [["Y", "2g", 0, 0.5, 0.253], ["Co", "1a", 0, 0, 0], ["Co", "1b", 0.5, 0.5, 0], ["Co", "2g", 0, 0.5, 0.6307], ["Ga", "1c", 0.5, 0.5, 0.5], ["Ge", "1d", 0, 0, 0.5], ["Ge", "2g", 0, 0.5, 0.8677]], "relaxed_in": "r²SCAN", "starting_structure": "a calculated one from the Alexandria database"}, "values": {"plasma_frequency_eV": 2.33, "rms_fermi_velocity_1e5_m_per_s": 2.13, "resistivity_times_mean_free_path_1e-16_ohm_m2": 21.1, "lowest_plasma_frequency_eV": 1.85, "highest_plasma_frequency_eV": 2.54, "resistivity_times_mean_free_path_along_best_axis_1e-16_ohm_m2": 18.6, "resistivity_times_mean_free_path_along_worst_axis_1e-16_ohm_m2": 28.8}, "ground_state": {"method": "r²SCAN", "program": "dft", "energy_above_hull_meV_per_atom": 69, "magnetic_order": "antiferromagnetic"}, "notes_on_the_results": {"notes": ["The plasma frequency is 2.54 eV in the ab plane and 1.85 along c, with a root mean square of 2.33. On their own k-mesh, these sums have 0.72 states per eV and atom at the Fermi level.", "The resistivity times λ is 18.6 × 10⁻¹⁶ Ω m² in the ab plane and 28.8 along c, with a harmonic mean of 21.1.", "The remaining notes are on the crystal's structure and ground state.", "In its magnetic order, a distortion strains the crystal by up to 0.5% and shifts atoms by up to 0.02 Å, which is averaged out in the structure that is given."]}, "run_times": {"this_property": ["r²SCAN single point with band energies, 11 runs (20 atoms, 294 k-points, spin-polarised): from 98 s (bands at 72 k-points) to 4.2 min (bands at 320 k-points) on 16 vCPUs (AMD EPYC), summing to 36 min.", "BoltzTraP2, band interpolation and Boltzmann transport, 4 runs (20 atoms, 18 bands): from 3 s (72 irreducible k-points) to 12 s (1,359 irreducible k-points) on 4 vCPUs (AMD EPYC), summing to 22 s.", "Together these used 9.7 vCPU-hours."]}}